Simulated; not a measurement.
{"reaction": "PH2(NiPr2) → PH2(NHiPr) + propene", "what": "Loss of an alkene from NiPr2 in (diisopropylamino)phosphine, in the gas", "ligands": {"NiPr2": "diisopropylamido", "NHiPr": "isopropylamido"}, "about": "Each species is calculated as one uncharged molecule in vacuum, in its lowest form found, whatever its form in a real solid, liquid or vapour. Molecules are chosen to fill series, and some have never been made.", "series": ["Loss of an alkene from NiPr2 in MH2(NiPr2), in the gas", "Loss of an alkene from X in PH2X, in the gas"], "method": {"program": "The DFT code, in Gaussian basis sets, with all electrons and scalar relativity (X2C).", "structures": "Shapes, conformers and spins were searched with the learned potential OrbMol-v2. The lowest few of each spin were then relaxed in PBE0-D3(BJ), which also gave the harmonic vibrations. That used x2c-TZVPPall on C and H, and the energies' basis on other atoms.", "energies": "Single points on those structures, each with a search for lower electronic states, in x2c-TZVPPall (quadruple zeta from K on) with added diffuse functions, and with no counterpoise correction. Open shells are unrestricted, and so is a singlet where that lowers it. Each species has the spin that is lowest in ωB97M-V, which is the main method. ωB97M(2) is a double hybrid.", "CCSD(T)": "On restricted Hartree–Fock orbitals, in x2c-TZVPPall, plus MP2's change on going to x2c-QZVPPall with added diffuse functions. Hf to Hg instead have cc-pwCVTZ-PP and cc-pwCVQZ-PP, with core potentials. The valence is correlated, with any shells just under it, and the rest is frozen. It isn't extrapolated to a complete basis.", "thermal_terms": "An ideal gas at 1 bar, of rigid rotors with PBE0-D3(BJ)'s unscaled harmonic vibrations. The entropy of modes under about 100 cm⁻¹ is damped by Grimme's formula. Only one conformer counts, so entropies and free energies of floppy molecules are rough. All the methods share these terms, and the spin–orbit shift.", "charges_and_bond_orders": "Intrinsic charges and spin populations come from the DFT code's own form of intrinsic atomic orbitals, and bond orders are Wiberg–Mayer indices in similar orbitals.", "spin_orbit_coupling": "Only degenerate radicals' first-order lowering is counted, from their PBE0 orbitals, or for a free atom from the DFT code's built-in PBE atom."}, "check_against_measurements": "This kind of step is unchecked, as the check had no such case. On 16 measured enthalpies of reductive elimination (of H2, CH4, SiH4 or a halogen, mostly from groups 13 and 14), ωB97M-V is off by a mean of 11 kJ/mol (3.7%), and passes the marks that were set beforehand.", "check_of_the_search": "Of 139 random reactions that were searched again, with 2.5 times the effort and other random starts, 0 of 263 species and 2 of 32 saddles came out over 4 kJ/mol lower. The largest fall in a barrier was 41 kJ/mol (13%). The reaction enthalpies moved by a mean of 0.1 kJ/mol (0.04%). That leaves out 1 whose repeat hadn't ended.", "products_less_reactants": {"enthalpy_at_298_K_kJ_per_mol": {"ωB97M-V": 63.2, "PBE0-D3(BJ)": 72.3, "r²SCAN-D4": 62.8, "ωB97M(2)": 65.4, "CCSD(T)": 61.7}, "agreement": "The 5 values agree on its sign. They span 11 kJ/mol, or 17% of ωB97M-V's.", "its_parts_kJ_per_mol": {"ωB97M-V electronic energy": 73.2, "spin–orbit shift": 0.0, "PBE0-D3(BJ) zero-point energy": -12.3, "heating to 298 K": 2.4}, "PBE0-D3(BJ)_entropy_at_298_K_J_per_mol_K": 189, "ωB97M-V_Gibbs_energy_at_1_bar_kJ_per_mol": {"298 K": 7, "500 K": -33, "700 K": -73}, "D3(BJ)_dispersion's_part_of_PBE0's_value_kJ_per_mol": 19.5}, "barrier": {"path": "One step, in the reactant's spin, in which a hydrogen moves from the alkyl group's second carbon to the ligand's donor atom, whose bond to that group breaks. No other mechanism was searched, and one may be faster.", "search": "It's the lowest found in 32 tries with the learned potential OrbMol-v2, refined in PBE0-D3(BJ). Only the potential's own saddle, which lies close by, was followed downhill to both sides.", "check_against_measurements": "This kind of step is unchecked, as the check had no such case. A check on 9 measured activation energies (of β-hydride elimination from alkyls of B, Al and Ga, and of the decay of SiH4, Si2H6 and GeH4) missed its marks, as only 5 gave a saddle in PBE0. With ωB97M-V added for such saddles, 9 of the same cases give one, and ωB97M-V is off by a mean of 10 kJ/mol (6.3%), and most on Si2H6, whose saddle lies under its products. Its changes between like molecules are 83% off, and too few are clear for a verdict.", "from_the_separate_reactants_to_the_saddle_without_tunnelling": {"enthalpy_at_298_K_kJ_per_mol": {"ωB97M-V": 282.4, "PBE0-D3(BJ)": 274.2, "r²SCAN-D4": 261.6, "ωB97M(2)": 282.0, "CCSD(T)": 279.7}, "agreement": "The 5 values agree on its sign. They span 21 kJ/mol, or 7% of ωB97M-V's.", "its_parts_kJ_per_mol": {"ωB97M-V electronic energy": 301.3, "spin–orbit shift": 0.0, "PBE0-D3(BJ) zero-point energy": -18.5, "heating to 298 K": -0.4}, "PBE0-D3(BJ)_entropy_at_298_K_J_per_mol_K": 1, "ωB97M-V_Gibbs_energy_at_1_bar_kJ_per_mol": {"298 K": 282, "500 K": 281, "700 K": 280}, "D3(BJ)_dispersion's_part_of_PBE0's_value_kJ_per_mol": -1.4}, "saddle_in_PBE0-D3(BJ)": {"imaginary_wavenumber_cm⁻¹": 1227, "breaking": [{"bond": "C–H", "length_Å": 1.656, "order": 0.28}, {"bond": "N–C", "length_Å": 1.701, "order": 0.7}], "forming": [{"bond": "N–H", "length_Å": 1.153, "order": 0.56}], "moving_hydrogen's_intrinsic_charge_e": 0.3, "centre's_intrinsic_charge_e": 0.3, "atoms_Å": "P 0.000 0.000 0.000; H 0.658 -0.598 1.107; H -1.014 0.589 0.802; C -0.280 -1.388 -2.851; C -0.491 -2.195 -1.584; C 0.756 -2.948 -1.162; N -1.017 -1.363 -0.480; C -1.941 -2.260 0.631; C -1.417 -2.099 2.030; C -3.254 -1.718 0.290; H -1.188 -0.850 -3.125; H -0.019 -2.059 -3.672; H 0.528 -0.664 -2.736; H -1.294 -2.917 -1.777; H 0.588 -3.520 -0.249; H 1.062 -3.643 -1.946; H 1.586 -2.258 -0.987; H -1.748 -3.267 0.257; H -0.350 -2.310 2.128; H -1.613 -1.097 2.416; H -1.957 -2.804 2.664; H -3.932 -2.395 -0.220; H -2.101 -1.016 -0.668; H -3.737 -1.130 1.066"}}, "rates": {"method": "Transition-state theory for this one path, with no tunnelling or recrossing. It's capped where the step or its reverse would outrun the collisions of hard spheres 5 Å across. It's the forward rate alone, in the high-pressure limit, so a small molecule at a reactor's pressure can be far slower, and a surface far faster. The rates aren't checked against measurements, and an error of 10 kJ/mol changes one 8-fold at 300 °C. The methods share their entropies, whose error can be tenfold too, and isn't in the spread.", "200 °C": {"log10_of_the_rate_per_s": {"ωB97M-V": -18.1, "PBE0-D3(BJ)": -17.2, "r²SCAN-D4": -15.8, "ωB97M(2)": -18.0, "CCSD(T)": -17.8}, "spread_across_methods_in_powers_of_ten": 2.3, "in_ωB97M-V": {"set_by": "the saddle", "ΔH_kJ_per_mol": 283, "log10_of_the_prefactor_of_exp(−ΔH/RT)_per_s": 13.2}}, "300 °C": {"log10_of_the_rate_per_s": {"ωB97M-V": -12.5, "PBE0-D3(BJ)": -11.8, "r²SCAN-D4": -10.6, "ωB97M(2)": -12.5, "CCSD(T)": -12.3}, "spread_across_methods_in_powers_of_ten": 1.9, "in_ωB97M-V": {"set_by": "the saddle", "ΔH_kJ_per_mol": 283, "log10_of_the_prefactor_of_exp(−ΔH/RT)_per_s": 13.3}}, "400 °C": {"log10_of_the_rate_per_s": {"ωB97M-V": -8.6, "PBE0-D3(BJ)": -8.0, "r²SCAN-D4": -7.0, "ωB97M(2)": -8.6, "CCSD(T)": -8.4}, "spread_across_methods_in_powers_of_ten": 1.6, "in_ωB97M-V": {"set_by": "the saddle", "ΔH_kJ_per_mol": 283, "log10_of_the_prefactor_of_exp(−ΔH/RT)_per_s": 13.4}}}, "species": [{"species": "PH2(NiPr2)", "name": "(diisopropylamino)phosphine", "formula": "C6H16NP", "spin": "singlet", "starts_relaxed": {"by the learned potential": 32, "by DFT, until clearly higher": 3}, "in_PBE0-D3(BJ)": {"bonds_to_the_centre": [{"ligand": "H", "count": 2, "distances_Å": {"P–H": 1.427}, "bond_order": 0.93, "relaxed_force_constant_N_per_m": 293, "ligand's_intrinsic_charge_e": -0.05}, {"ligand": "NiPr2", "count": 1, "distances_Å": {"P–N": 1.684}, "bond_order": 0.98, "relaxed_force_constant_N_per_m": 439, "ligand's_intrinsic_charge_e": -0.25}], "angles_degrees": {"H–P–H": [92], "H–P–N": [103]}, "centre's_charge_e": {"intrinsic": 0.35, "Bader": 1.77}, "dipole_moment_D": 1.57, "highest_filled_level_eV": -6.32, "orbital_gap_eV": 6.08, "zero_point_energy_kJ_per_mol": 559.8, "entropy_at_298_K_J_per_mol_K": 425, "strongest_harmonic_infrared_bands_[cm⁻¹,km/mol]": [[1148, 63], [1242, 92], [2330, 103], [2340, 115], [3130, 146]], "atoms_Å": "P 0.000 0.000 0.000; H 0.069 0.837 -1.154; H 1.385 -0.326 -0.093; C -0.584 -1.235 -3.059; C -0.376 -2.089 -1.817; C 1.036 -2.651 -1.762; N -0.746 -1.390 -0.588; C -1.866 -1.925 0.184; C -3.178 -1.879 -0.590; C -1.582 -3.321 0.723; H -1.609 -0.863 -3.108; H -0.384 -1.817 -3.961; H 0.090 -0.376 -3.063; H -1.058 -2.940 -1.893; H 1.168 -3.287 -0.886; H 1.245 -3.244 -2.655; H 1.777 -1.851 -1.717; H -1.968 -1.256 1.043; H -3.395 -0.862 -0.918; H -3.148 -2.523 -1.472; H -4.003 -2.223 0.037; H -2.408 -3.664 1.350; H -0.671 -3.323 1.323; H -1.461 -4.048 -0.084"}}, {"species": "PH2(NHiPr)", "name": "(isopropylamino)phosphine", "formula": "C3H10NP", "spin": "singlet", "starts_relaxed": {"by the learned potential": 32, "by DFT, until clearly higher": 3}, "in_PBE0-D3(BJ)": {"bonds_to_the_centre": [{"ligand": "H", "count": 2, "distances_Å": {"P–H": 1.423}, "bond_order": 0.95, "relaxed_force_constant_N_per_m": 319, "ligand's_intrinsic_charge_e": -0.04}, {"ligand": "NHiPr", "count": 1, "distances_Å": {"P–N": 1.69}, "bond_order": 0.98, "relaxed_force_constant_N_per_m": 379, "ligand's_intrinsic_charge_e": -0.26}], "angles_degrees": {"H–P–H": [92], "H–P–N": [99, 104]}, "centre's_charge_e": {"intrinsic": 0.36, "Bader": 1.76}, "dipole_moment_D": 1.71, "highest_filled_level_eV": -6.9, "orbital_gap_eV": 6.63, "zero_point_energy_kJ_per_mol": 338.1, "entropy_at_298_K_J_per_mol_K": 349, "strongest_harmonic_infrared_bands_[cm⁻¹,km/mol]": [[1201, 71], [1439, 40], [2301, 114], [2367, 78], [3118, 53]], "atoms_Å": "P 0.000 0.000 0.000; H -0.633 1.141 -0.566; H -1.162 -0.330 0.770; C -0.988 -1.912 -3.414; C -1.326 -1.394 -2.027; C -2.175 -2.393 -1.253; N -0.099 -1.035 -1.333; H -1.894 -2.154 -3.972; H -0.390 -2.826 -3.344; H -0.416 -1.173 -3.975; H -1.894 -0.463 -2.132; H -3.123 -2.580 -1.761; H -2.396 -2.026 -0.249; H -1.648 -3.346 -1.158; H 0.597 -1.764 -1.329"}}, {"species": "propene", "name": "propene", "formula": "C3H6", "smiles": "C=CC", "spin": "singlet"}], "run_times": ["search over shapes, conformers and spins, with the learned potential OrbMol-v2, 3 runs (9 to 24 atoms): 18 to 94 s each on 4 vCPUs (AMD EPYC).", "PBE0-D3(BJ) relaxations and vibrations, in the DFT code (24 atoms): 178 s on 8 vCPUs (AMD EPYC).", "single points in four functionals, with PBE0's charges and bond orders, in the DFT code, 2 runs (24 atoms): 166 to 278 s each on 8 vCPUs (AMD EPYC, Intel Xeon).", "PBE0-D3(BJ) relaxations and vibrations, in the DFT code, 2 runs (9 to 15 atoms): 12 to 102 s each on 4 vCPUs (AMD EPYC).", "single points in four functionals, with PBE0's charges and bond orders, in the DFT code, 2 runs (9 to 15 atoms): 27 to 91 s each on 4 vCPUs (AMD EPYC).", "CCSD(T) in a triple-zeta basis, and MP2 in a quadruple-zeta one, in the DFT code, 2 runs (24 atoms): 393 to 610 s each on 32 vCPUs (AMD EPYC, Intel Xeon).", "CCSD(T) in a triple-zeta basis, and MP2 in a quadruple-zeta one, in the DFT code (15 atoms): 53 s on 16 vCPUs (AMD EPYC).", "CCSD(T) in a triple-zeta basis, and MP2 in a quadruple-zeta one, in the DFT code (9 atoms): 7 s on 8 vCPUs (AMD EPYC).", "search for the saddle point, with the learned potential OrbMol-v2 (24 atoms): 228 s on 4 vCPUs (Intel Xeon).", "PBE0-D3(BJ) saddle search and vibrations, in the DFT code (24 atoms): 120 s on 8 vCPUs (AMD EPYC)."]}